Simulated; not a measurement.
{"formula": "LaMgFe4", "space_group": "F-43m", "property": "relaxed structure and formation energy", "method": {"name": "r²SCAN", "program": "dft", "known_error": "On magnetic metals in our tests, it missed measured formation enthalpies by 0.08 eV per atom and volumes by 2% on average. Its competing phases and elements may have used any of our builds. Put on one zero, their energies agreed within 0.13 meV per atom in nine of ten, but about one magnetic run in fifty ended in another state."}, "notes": ["A learned potential took the relaxation's first steps, and DFT finished it. No distortion of lower symmetry was looked for, except any that an order of spins or orbitals brings, so the crystal may be unstable against one.", "The hull is built from a list of measured and predicted phases of these elements, in the same method. Most of those were relaxed by a learned potential and then loosely by DFT, which in a few left the potential's cell as it was.", "In our tests the cohesive energies of 22 transition metals missed by 0.4 eV per atom on average, and a compound carries its elements' errors in proportion.", "The states at the Fermi level are averaged over about 0.1 eV.", "Our list of phases has no other structure of this formula, so none was compared.", "r²SCAN puts the magnetic metals Cr, Fe and Co too low in energy beside many of their compounds, so one that has been made can seem unstable, most of all where that element is among its competing phases. In our tests, the formation energies of CoSb, Co₂P, Zr₂Co, HfCo₂, FeGe, FeSi and Cr₃Si lay about 0.1 to 0.2 eV per atom above measured ones, but those of Pt's alloys with Cr or Fe (CrPt₃, FePt, FePt₃ and Fe₃Pt) lay about as far below.", "r²SCAN can give a metal moments that are too large, or that the real one lacks, and can choose the wrong order."], "values": {"formation_energy_eV_per_atom": 0.182, "energy_above_hull_meV_per_atom": 224, "cohesive_energy_eV_per_atom": 3.87, "band_gap_eV": 0.0, "states_at_fermi_level_per_eV_per_atom": 0.55, "unenhanced_sommerfeld_coefficient_mJ_per_K2_per_mol_of_atoms": 1.29, "density_g_per_cm3": 6.58, "volume_Å3_per_atom": 16.26, "magnetic_order": "ferromagnetic", "kind_of_order_is_decided_in_this_method": true, "net_moment_μB_per_formula_unit": 9.31, "dimensions_of_bonding": 3, "is_polar": false, "nearest_neighbours_Å": {"Fe–Fe": 2.53, "Mg–Fe": 3.02, "La–Fe": 3.04}, "neighbours": {"La": "12 Fe at 3.04 Å and 4 Mg at 3.16 Å", "Mg": "12 Fe at 3.02 Å and 4 La at 3.16 Å", "Fe": "6 Fe (3 at 2.53 and 3 at 2.64 Å), 3 Mg at 3.02 Å and 3 La at 3.04 Å [icosahedron]"}, "lowest_mixture_of_other_formulas": [{"formula": "Fe", "share_of_atoms": 0.667}, {"formula": "LaMg", "space_group": "Pm-3m", "share_of_atoms": 0.333, "formation_energy_eV_per_atom": -0.125, "structure_is_from": "the Materials Project"}], "energy_above_that_mixture_meV_per_atom": 224}, "structure": {"cell": {"a": 7.308}, "sites": [["La", "4a", 0, 0, 0], ["Mg", "4c", 0.25, 0.25, 0.25], ["Fe", "16e", 0.6223, 0.6223, 0.6223]], "relaxed_in": "r²SCAN", "before_relaxation": {"source": "a calculated one from the Alexandria database", "space_group": "F-43m", "cell": {"a": 7.264}, "sites": [["La", "4a", 0, 0, 0], ["Mg", "4c", 0.25, 0.25, 0.25], ["Fe", "16e", 0.624, 0.624, 0.624]]}}, "notes_on_the_results": {"notes": ["The formation energy is relative to double hcp La, hcp Mg and ferromagnetic bcc Fe.", "The relaxed crystal is itself among the listed phases, one built by analogy with a form of LaMgNi₄."]}, "run_times": {"relaxation_and_ground_state": ["The learned potential PET-OMat, first guess at the structure, which DFT may not use (6 atoms): 7 s on 4 vCPUs (AMD EPYC).", "r²SCAN single point, 9 runs: from 8 s (6 atoms, 8×8×8 k-mesh, light settings) to 32 s (12 atoms, 256 k-points, spin-polarised, light settings) on 4 vCPUs (Intel Xeon), summing to 2.9 min.", "r²SCAN single point, 4 runs (12 atoms, spin-polarised): from 8 s (490 k-points) to 17 s (512 k-points) on 16 vCPUs, summing to 50 s.", "r²SCAN relaxation (6 atoms, 432 k-points, spin-polarised, 5 steps): 24 s on 4 vCPUs (Intel Xeon).", "r²SCAN relaxation, 4 runs (12 atoms, spin-polarised): from 11 s (196 k-points, 6 steps) to 27 s (245 k-points, 7 steps) on 16 vCPUs, summing to 79 s.", "r²SCAN single point (6 atoms, 8×8×8 k-mesh, spin-polarised, light settings): 26 s on 4 vCPUs (Intel Xeon).", "r²SCAN single point with band energies (6 atoms, 1,024 k-points, bands at 96 k-points, spin-polarised): 43 s on 4 vCPUs (Intel Xeon).", "Together these used 53 vCPU-minutes."]}}